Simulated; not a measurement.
{"formula": "PSe2", "space_group": "C2/m", "property": "refractive index and optical absorption", "method": {"name": "r²SCAN+rVV10 by independent particles, moved to HSE06's gap, without excitons, local fields, phonons or spin–orbit coupling", "program": "dft", "known_error": "In our tests on 54 crystals with direct gaps over 1.2 eV, it missed the refractive index measured below the gap by 3% on average, while Abbe numbers were about a quarter too high, and absorption near the edge was often only half the measured."}, "notes": ["Local fields would lower the index and the absorption most for light polarised perpendicular to its layers. In our tests on four layered semiconductors, that index less the one within the layers was 0.2 to 0.6 too high, so a large birefringence may be half the real one, and a small one many times too small or of the wrong sign.", "Coordinates of k are in the reciprocal axes of the conventional cell."], "caution": "The crystal's structure or ground state is in some doubt; see the notes after the results.", "structure": {"cell": {"a": 15.196, "b": 3.729, "c": 11.907, "beta": 123.01}, "sites": [["P", "4i", 0.1346, 0, 0.4491], ["P", "4i", 0.178, 0, 0.0494], ["Se", "4i", 0.1757, 0, 0.8572], ["Se", "4i", 0.2959, 0, 0.6433], ["Se", "4i", 0.4072, 0, 0.4336], ["Se", "4i", 0.467, 0, 0.0702]], "relaxed_in": "r²SCAN+rVV10", "starting_structure": "a guess, made by putting other elements into another crystal's structure, and relaxing or resizing it with learned potentials"}, "values": {"refractive_index_at_long_wavelengths": 4.19, "electronic_permittivity": 17.6, "refractive_index_at_589_nm": 4.87, "refractive_index_at_589_nm_by_polarisation": {"perpendicular to the ab plane": 3.64, "along b": 5.07, "along a": 5.97}, "birefringence_at_long_wavelengths": 1.715, "birefringence_at_589_nm": 2.337, "abbe_number": null, "onset_of_direct_absorption_at_1_per_μm_eV": 1.11, "onset_above_band_gap_eV": 0.23, "onset_of_direct_absorption_at_10_per_μm_eV": 1.46, "direct_absorption_at_589_nm_per_μm": 40, "efficiency_of_an_ideal_solar_cell_0.5_μm_thick_by_direct_absorption_percent": 23.6}, "ground_state": {"method": "r²SCAN+rVV10", "program": "dft", "energy_above_hull_meV_per_atom": 117, "magnetic_order": "none"}, "notes_on_the_results": {"notes": ["Every transition is moved up by 0.36 eV, which makes the least direct gap 1.10 eV, as in HSE06. The band gap in HSE06 is 0.88 eV, and without phonons nothing is absorbed between the two.", "The transition across r²SCAN+rVV10's least direct gap, at a point near k = (0.89, 0.22, −0.4), is allowed: its Kane energy 2|p|²/m is 1.45 eV, as a mean over polarisations.", "Some polarisation reaches 1 per μm at 1.10 eV, and at 1.50 eV all of them do, a spread of 0.41 eV. The first polarisation lies along b and the last nearly perpendicular to the ab plane, 90° apart.", "Up to 8 eV, the mean ε₂, smoothed by 0.1 eV, has a peak of 23 at 2.6 eV.", "Light of 589 nm lies above the direct gap, so the index there is the real part of a complex one, which we haven't tested and which can change fast with the wavelength. The mean index doesn't rise from 656 nm to 486, where it is 5.01 and 4.69, so it has no Abbe number.", "Sunlight (AM1.5G) offers 52.1 mA/cm² above the band gap of 0.88 eV, of which a film 500 nm thick on a mirror, with no reflection at its front, absorbs 43.7 by direct transitions. With only the radiative loss of a perfect absorber with that gap, a film's efficiency would be 23.6%.", "The onsets share the error of HSE06's gap. In our tests on 27 semiconductors to which it gave under 1 eV, HSE06 missed the measured gap by 0.2 eV on average.", "The remaining notes are on the crystal's structure and ground state.", "At its size, the gap in r²SCAN+rVV10 is typically 20 to 40% too narrow, by our tests, and can be under half the real one."]}, "run_times": {"this_property": ["HSE06 single point with band energies (12 atoms, 54 k-points, bands at 7 k-points): 29 s on 16 vCPUs (AMD EPYC).", "r²SCAN+rVV10 single point with independent-particle optics (12 atoms, 120 k-points, 60-point k-mesh for the optics, 127 bands, k·p interpolation between the k-points): 30 s on 16 vCPUs (AMD EPYC).", "r²SCAN+rVV10 single point with independent-particle optics (12 atoms, 120 k-points, 1 k-point for the optics, 18 empty bands): 13 s on 16 vCPUs (AMD EPYC).", "Together these used 19 vCPU-minutes."]}}